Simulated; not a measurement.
{"formula": "KCuF3", "space_group": "I4/mcm", "property": "the optical frequencies, with the atoms that move in each", "method": {"name": "lattice dynamics at Γ, starting from the crystal as relaxed in r²SCAN+D3", "program": "our DFT code", "run_in": "r²SCAN+D3", "as_run": ["Our DFT code calculated the vibrations at Γ from displacements in r²SCAN+D3, for the relaxed crystal, in its magnetic order."], "in_general": "The harmonic frequencies at the zone centre of the primitive cell are calculated in the ground state's own method and magnetic order, for a metal or an insulator. They leave out the longitudinal shift, anharmonicity and the rest of the zone, so they can't show that a crystal is stable. Against 15 or more crystals' measurements, r²SCAN's and HSE06's highest frequency was typically 2 or 3% off, more if soft. Our DFT code gives the force constants, or VASP the forces on displaced atoms, from which our own scripts take them. The scripts impose the crystal's symmetry and the acoustic sum rule, and find the modes."}, "notes": ["Our DFT code calculated the vibrations at Γ from displacements in r²SCAN+D3, for the relaxed crystal, in its magnetic order."], "structure": {"cell": {"a": 5.789, "c": 7.796}, "sites": [["K", "4a", 0, 0, 0.25], ["Cu", "4d", 0, 0.5, 0], ["F", "4b", 0, 0.5, 0.25], ["F", "8h", 0.2301, 0.7301, 0]], "relaxed_in": "r²SCAN+D3", "starting_structure": "a measured one from the Crystallography Open Database"}, "values": {"lowest_optical_vibration_at_Γ_in_cm⁻¹": 57, "highest_vibration_at_Γ_without_the_longitudinal_shift_in_cm⁻¹": 501}, "notes_on_the_results": {"notes": ["Optical vibrations at Γ in cm⁻¹, each with the element that has the largest share of its kinetic energy: 57 (×2, 99% F), 81 (100% F), 131 (×2, 73% K), 132 (×2, 99% K), 134 (75% K), 141 (100% K), 169 (×2, 74% F), 186 (92% F), 205 (×2, 59% Cu), 221 (100% F), 241 (72% F), 241 (×2, 65% F), 251 (×2, 100% F), 278 (100% F), 294 (92% Cu), 360 (100% F), 497 (84% F), 498 (×2, 71% F), 501 (100% F). In a polar crystal these are the transverse frequencies.", "Each element's frequency in cm⁻¹, if one of its atoms moved in every primitive cell, all in step, with the other atoms held, as a root mean square over sites and directions: K 126, Cu 256 and F 283. The root mean square of all the frequencies at Γ, with the three acoustic ones as zero, is 254 cm⁻¹."]}, "run_times": {"this_calculation": ["Our DFT code, r²SCAN+D3 finite-difference Γ-point phonons with their ground state, 2 runs (20 atoms, spin-polarised): 6.6 min (96 k-points) and 13 min (360 k-points) on 16 vCPUs (AMD EPYC)."]}}